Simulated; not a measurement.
{"property": "binding energies and charge levels of a defect pair", "host": "bixbyite In₂O₃", "formula": "In2O3", "space_group": "Ia-3", "defect": "F on a site of O next to an interstitial H", "symbol": "F_O–H_i", "method": "The defects' values and the gaps are calculated by DFT, and not measured. The main ones are the hybrid HSE06's, with PBE0's and r²SCAN's beside them where those were obtained. The program is the DFT code, a plane-wave PAW code, at 420 eV, with one mean-value k-point in each supercell. In every functional the cell is held at r²SCAN's lattice, and the host's sites and the distances between them are r²SCAN's. At each charge r²SCAN relaxed many starts in the small cell (sites, bonds made or broken, spins and random moves), and the best of those in the main cell. HSE06 then relaxed the best few at the charges that might be stable, with further starts where a carrier might settle on one atom. PBE0, whose gap is wider, relaxed HSE06's lowest states again. Charged cells have Kumagai and Oba's correction (Phys. Rev. B 89, 195205), by our own code, with the static permittivity. Band edges are the perfect crystal's in the same functional, a hybrid's from a coarse mesh plus r²SCAN's change to a fine one, and they aren't shifted to the measured gap. As a check of the size, r²SCAN's lowest structures were relaxed again in the large cell. There is no spin–orbit coupling, dispersion term or vibrational energy. Each run's spin is collinear and fixed. Open shells with no net spin were tried only on dangling bonds in a covalent crystal, or where some moments had turned over by themselves. Holes on separate anions were mostly tried only with parallel spins, so their net spin is undecided.", "known_error": "Against 60 measured levels of pairs, most of them in Si and none a deep one in an oxide, this method's HSE06 missed by 0.09 eV on average and by at most 0.42, so close levels or spins may be in the wrong order, and 14 of the 60 came out metastable or at or beyond a band's edge. Against 18 measured binding energies HSE06 missed by 0.21 eV on average and by at most 0.74, nearly always binding too strongly. Other functionals' values weren't checked against measurements. Levels in wide-gap oxides and nitrides are probably less sure, since they move with the share of exact exchange. The large cell moved about 95% of r²SCAN's levels and bindings by 0.09 eV or less, though it tends to move a layered host's further. Searching 61 defects again, with three times the random moves, found a lower state in HSE06 for 5 of them, by 0.2 to 0.5 eV, and at 7 of 183 stable charges.", "definitions": "The two parts are nearest neighbours of their kinds of site, and an interstitial lies beside its partner or on an atom beside it. A binding energy is the separate parts' energy less the pair's, so it's positive where they attract. At a fixed charge the parts share it in the cheapest way that their counted states allow, which may leave a hole (h⁺) or an electron (e⁻) to the crystal. At a given Fermi level each has its own stable charge, and electrons come and go at that level. A neutral defect is the lowest of its neutral state and its charged ones with their carriers given to the crystal, at the band's edge or self-trapped. Each charge has the lowest sites, shape and spin that were found for it, so a level may join states on unlike sites. Levels are thermodynamic. Stable charges, structures and unlabelled values are HSE06's. A level at or just beyond an edge is of a localised state, and may lie inside the real gap, above all where HSE06's is too narrow. Another functional's values are for the same charges, from its own valence band, and may lie outside its own gap. They're left out where no such state was obtained in it, or its lowest isn't counted. A state isn't counted if a carrier has over 30% of its weight spread on the far half of the atoms, so shallow, hydrogen-like levels are missing, and such a donor or acceptor shows as charged across the gap. Nor is one in which the host breaks down at an extreme charge, by joining its anions with more holes than the parts bring or by further atoms leaving their sites, though most that have a milder charge's shape do count, as do most pairs with v_O at +2. Such states weren't searched in full. A state's energy is its cell's less the perfect cell's, with its electrons exchanged at the valence band's top and no reservoir for its atoms. Its nearest atoms are in Å from its middle. An atom's moment is the spin in its share of the cell, which can be a neighbour's dangling bond's. A small v is a vacancy.", "band_gap_eV": {"HSE06": 2.6, "PBE0": 3.3, "r2SCAN": 1.66}, "binding_energies": {"at_fixed_charge": [{"reaction": "F_O(+1) + H_i(+1) → F_O–H_i(+2)", "binding_eV": {"HSE06": -0.31, "PBE0": -0.31, "r2SCAN": -0.31, "r2SCAN_in_the_large_cell": -0.3}}], "by_fermi_level_in_HSE06": [{"fermi_level": "the host's own trapped hole's", "reaction": "F_O(+1) + H_i(+1) → F_O–H_i(+2)", "binding_eV": {"HSE06": -0.31}}, {"fermi_level": "mid-gap", "reaction": "F_O(+1) + H_i(+1) → F_O–H_i(+2)", "binding_eV": {"HSE06": -0.31}}, {"fermi_level": "the conduction band's bottom", "reaction": "F_O(+1) + H_i(+1) → F_O–H_i(+2)", "binding_eV": {"HSE06": -0.31}}], "between_neutral_defects_in_HSE06": {"binding_eV": {"HSE06": -0.31}, "with_their_carriers_in_the_crystal": ["F_O–H_i(+2)", "F_O(+1)", "H_i(+1)"]}}, "stable_charges_in_HSE06": [2], "charge_transition_levels": [], "parts_alone": {"F_O": {"stable_charges_in_HSE06": [1], "charge_transition_levels": []}, "H_i": {"stable_charges_in_HSE06": [1], "charge_transition_levels": []}}, "states": [{"method": "HSE06", "charge": 2, "stable_for_fermi_levels_eV": [0.0, 2.6], "net_spin_μB": 0, "structure": "One H lies between the sites, with 1 O at 0.98 Å. One F lies on a 4-fold site of O, with 4 In at 2.24 to 2.43 Å, 1 H at 2.55 Å and 5 O at 2.75 to 2.84 Å. Those two atoms are 2.55 Å apart.", "energy_eV": {"HSE06": -262.507}, "of_which_Kumagai_Oba_correction_eV": 0.578, "nearest_atoms": ["H 0.51 0.84 -0.81", "F -0.51 -0.84 0.81", "O -0.18 1.19 -1.42", "O 1.79 1.37 0.28", "In 1.17 0.09 1.96", "In 0.77 3.08 -0.63", "In -1.97 -0.02 -0.76", "In -1.92 -2.62 1.59", "In 0.77 -2.23 -0.72", "O 1.92 -0.95 -2.08", "In 0.43 -0.03 -3.27", "O 2.18 -1.37 0.69", "O -3.20 -1.35 0.32", "O -0.42 -3.60 0.34", "O -0.44 0.99 2.96", "O -0.84 -1.39 -1.96", "In 3.29 0.03 -0.67"], "next_state_found": {"method": "HSE06", "higher_by_eV": {"HSE06": 0.03}, "net_spin_μB": 0, "structure": "One H lies between the sites, with 1 O at 0.98 Å. One F lies on a 4-fold site of O, with 4 In at 2.22 to 2.44 Å and 5 O at 2.73 to 2.81 Å. Those two atoms are 2.93 Å apart."}}], "search": {"charges_tried": [0, 1, 2], "r2SCAN_relaxations_in_the_small_cell": 212, "r2SCAN_relaxations_in_the_main_cell": 14, "HSE06_relaxations": 4}, "host_crystal": {"lattice": "relaxed in r²SCAN", "primitive_cell_Å": ["5.0785 5.0785 5.0785", "5.0785 -5.0785 -5.0785", "-5.0785 5.0785 -5.0785"], "atoms_Å": ["In 0.0000 0.0000 0.0000", "In 0.0000 5.0785 0.0000", "In 0.0000 0.0000 -5.0785", "In 5.0785 0.0000 0.0000", "In -2.1945 5.0785 -2.5393", "In 7.2731 0.0000 -2.5393", "In 2.1945 0.0000 -2.5393", "In 2.8840 5.0785 -2.5393", "In 2.5393 2.8840 0.0000", "In 2.5393 2.1945 -5.0785", "In 7.6178 2.1945 0.0000", "In -2.5393 2.8840 -5.0785", "In 0.0000 2.5393 -7.2731", "In 5.0785 2.5393 2.1945", "In 5.0785 2.5393 -2.8840", "In 0.0000 2.5393 -2.1945", "O 0.9685 1.4232 -3.7361", "O 4.1100 3.6553 -1.3424", "O -0.9685 3.6553 -3.7361", "O 6.0471 1.4232 -1.3424", "O 0.9685 8.7339 -1.3424", "O 4.1100 -3.6553 -3.7361", "O -0.9685 6.5017 -1.3424", "O 6.0471 -1.4232 -3.7361", "O 1.3424 6.0471 -3.6553", "O 3.7361 -0.9685 -1.4232", "O 1.3424 4.1100 -1.4232", "O 3.7361 0.9685 -3.6553", "O 3.7361 6.0471 3.6553", "O 1.3424 -0.9685 -8.7339", "O 3.7361 4.1100 1.4232", "O 1.3424 0.9685 -6.5017", "O 1.4232 6.4210 0.9685", "O 3.6553 -1.3424 -6.0471", "O 3.6553 6.4210 -0.9685", "O 1.4232 -1.3424 -4.1100", "O 3.6553 3.7361 -4.1100", "O 1.4232 1.3424 -0.9685", "O 1.4232 3.7361 -6.0471", "O 3.6553 1.3424 0.9685"], "static_permittivity_in_r2SCAN_xx_yy_zz": [10.5, 10.5, 10.5], "supercells": {"small": {"atoms": 80, "nearest_image_Å": 10.2}, "main": {"atoms": 160, "nearest_image_Å": 14.4, "matrix": [[-1, 1, 0], [-1, -1, -2], [-1, -2, -1]], "k_point": [-0.02, 0.52, -0.25]}, "large": {"atoms": 320, "nearest_image_Å": 17.6}}}, "notes_on_the_results": {"notes_with_values_in_HSE06_unless_they_name_another_method": ["In HSE06 the host traps a hole by itself, 0.11 eV from the band's edge, so a further one that a defect holds no more than 0.05 eV deeper isn't counted."]}, "run_times": ["search of many r²SCAN relaxations, four at a time, in the small cell, 7 runs (80 to 81 atoms): 469 to 1,658 s each on 16 vCPUs (AMD EPYC).", "r²SCAN relaxation, in the main cell, 15 runs: 58 to 480 s each on 8 vCPUs (AMD EPYC).", "HSE06 band edges, in the primitive cell (40 atoms): 15 s on 32 vCPUs (AMD EPYC).", "r²SCAN band edges, in the primitive cell, 2 runs (40 atoms): 7 to 12 s each on 32 vCPUs (AMD EPYC).", "HSE06 relaxation, in the main cell, 5 runs: 6 to 7 s each on one H100.", "r²SCAN relaxation, in the large cell: 54 s on 32 vCPUs (AMD EPYC).", "r²SCAN relaxation, in the large cell: 7 s on one H100.", "PBE0 relaxation, in the main cell, 2 runs: 7 to 8 s each on one H100.", "PBE0 band edges, in the primitive cell (40 atoms): 12 s on 32 vCPUs (AMD EPYC)."]}